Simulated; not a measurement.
{"formula": "CsTm2Cu3Se5", "space_group": "Cmcm", "property": "elastic stiffness", "method": {"name": "r²SCAN, from the stresses under small strains with the atoms relaxed, at 0 K", "program": "our DFT code", "known_error": "In our tests of r²SCAN on semiconductors and insulators without moments, the bulk modulus was typically 6% from the measured one (167 crystals), and the shear modulus 4%, mostly too high (57)."}, "notes": ["The remaining notes are on the crystal's structure and ground state.", "Tm is calculated as trivalent, with its 4f electrons held in the core, so their moment and levels are left out. Its PAW file is pslibrary's, regenerated with an added f projector that was set by agreement with VASP.", "Tm's empty 4f level may really lie below the conduction band, and narrow the gap.", "r²SCAN puts Cu's and Ag's filled d levels too high, so such a compound's gap is typically 0.6 to 1.1 eV too narrow, and can close."], "caution": "Some of these results are doubtful; see the notes after them.", "structure": {"cell": {"a": 4.079, "b": 14.572, "c": 17.192}, "sites": [["Cs", "4c", 0, 0.0609, 0.25], ["Tm", "8f", 0, 0.1933, 0.5921], ["Cu", "4c", 0, 0.3446, 0.25], ["Cu", "8f", 0, 0.4186, 0.5322], ["Se", "4c", 0, 0.7626, 0.25], ["Se", "8f", 0, 0.169, 0.0688], ["Se", "8f", 0, 0.4366, 0.1122]], "relaxed_in": "r²SCAN", "starting_structure": "a measured one from the Crystallography Open Database"}, "values": {"bulk_modulus_GPa": null, "shear_modulus_GPa": null, "young_modulus_GPa": null, "poisson_ratio": null, "elastically_stable": null, "elastic_constants_GPa": null, "density_g_per_cm3": 6.87}, "ground_state": {"method": "r²SCAN", "program": "our DFT code", "energy_above_hull_meV_per_atom": 8, "magnetic_order_without_4f_moments": "none"}, "notes_on_the_results": {"notes": ["A strain of about 1% moves atoms by up to 0.38 Å, too far for the stresses to be taken as linear in it, so there are no reliable elastic constants. The crystal is very soft along that motion, or unstable. Atoms of the site Cu1, counting that element's sites in the structure's order, move furthest, one of them roughly along c, under the strain ε₁ = +1%, ε₄ = +1.5% (x along a and y in the plane of a and b).", "A linear fit to the stresses all the same gives, in GPa, C₁₁ = 111, C₁₂ = 41.2, C₁₃ = 12.1, C₂₂ = 88.4, C₂₃ = 27.8, C₃₃ = 101, C₄₄ = 14.1, C₅₅ = 26.1, C₆₆ = 33.4 (atoms relaxed under strains of about 1%, x along a and y in the plane of a and b). Hill's mean of those gives a bulk modulus of 51.2 GPa and a shear modulus of 27.2 GPa. These numbers may be far off, and don't count as results."]}, "run_times": {"this_property": ["Our DFT code, r²SCAN relaxation in a fixed cell for the elastic constants, 6 runs (22 atoms, 48 k-points): from 2.0 min (5 steps) to 4.7 min (8 steps) on 4 vCPUs (Intel Xeon), summing to 21 min."]}}